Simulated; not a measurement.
{"material": "amorphous Al₈₀Hf₂₀ oxynitride with 8% N", "family": "amorphous high-κ oxides", "design": {"base": "Al", "second": "Hf", "second_percent": 20, "third": null, "third_percent": 0, "fourth": null, "fourth_percent": 0, "nitrogen": 8}, "nominal_atomic_percent": {"Al": 31.52, "Hf": 7.88, "N": 4.85, "O": 55.76}, "method": "The learned potential PET-MAD-S 1.6 cooled 6 melts of about 102 atoms (starting temperature 3200 to 4000 K) at 71 to 88 K/ps, with its pressure corrected to DFT's, to 45% of their starting temperature, and then to 300 K in a few ps. r²SCAN+rVV10 then relaxed each glass's atoms and volume at 0 K. Springs kept the hot anions from pairing. So fast a quench leaves more disorder than a real glass has, and the composition may really crystallise or unmix. VASP then calculated the cells in r²SCAN+rVV10 at one k-point, without spin. A cell counts as relaxed if no force is over 0.15 eV/Å. A learned potential proposes how the ions follow a strain or a field, and directions in which it slides are pinned. That can leave one cell's modulus a fifth too high. The moduli are Voigt's averages, an upper bound. Neighbours are counted within 1.32 times the cation's usual distance to its three nearest anions, and their means are over the cations. The mean bond length averages each kind of bond's median. The formation energy is from the elements' crystals and molecules, whose runs had their own cutoff and k-meshes, with no correction. The electrons' responses are plain r²SCAN's. The spectrum is of independent electrons on a finer mesh, with the empty bands raised by HSE06's shift. Tauc's line is fitted where α is 30,000 to 200,000 per cm, and no gap is given where it ends well below the cells' lowest transitions. The index is at 633 nm, from ε∞ in a finite field, with that spectrum's dispersion.", "check_against_measurements": {"summary": "Against measurements on dense films and bulk glasses of oxides and oxynitrides, this method's mean error, and its root-mean-square error in a change, were: density 1% low and 5% (45 cases); Young's modulus 18% low and 21% (29 cases); index 1% high and 3% (34 cases); dielectric constant κ 3% low and 37% (76 cases); Tauc gap 13% low and 23% (31 cases, and 1 with no value). Over amorphous materials of all sorts, they were 1% high and 2% for 50 bond lengths, and 1% high and 13% for 53 coordination numbers. No formation energy or thermal conductivity was compared.", "properties": {"density": {"bar": "met", "least_change_taken_as_resolved": "12%"}, "Young's modulus": {"bar": "missed, with an error in a change of 21% (23% among films), against a bar of 11% and 64% for predicting no change", "least_change_taken_as_resolved": "26%"}, "refractive index": {"bar": "missed, with an error in a change of 4.1% among films, against a bar of 3.5% and 19% for predicting no change", "least_change_taken_as_resolved": "7%"}, "dielectric constant κ": {"bar": "missed, with an error in a change of 37% (45% among films), against a bar of 15% and 90% for predicting no change", "least_change_taken_as_resolved": "57%"}, "Tauc gap": {"bar": "missed, with an error in a change of 23%, against a bar of 9% and 39% for predicting no change", "least_change_taken_as_resolved": "26%"}, "mean bond length": {"bar": "missed, with an error in a change of 2.7% among films, against a bar of 2% and 22% for predicting no change", "least_change_taken_as_resolved": "4%"}, "mean coordination number": {"bar": "missed, with an error in a change of 13% (15% among films), against a bar of 10% and 69% for predicting no change", "least_change_taken_as_resolved": "17%"}}}, "density_g_per_cm3": {"mean": 4.813, "standard_error": 0.066, "cells": 6}, "youngs_modulus_gpa": {"mean": 158.962, "standard_error": 7.893, "cells": 6}, "refractive_index": {"mean": 1.829, "standard_error": 0.012, "cells": 4}, "static_dielectric_constant": {"mean": 10.827, "standard_error": 0.516, "cells": 4}, "tauc_gap_ev": {"mean": 4.983, "standard_error": 0.289, "cells": 4}, "mean_coordination": {"mean": 4.812, "standard_error": 0.06, "cells": 6}, "mean_bond_length_angstrom": {"mean": 1.889, "standard_error": 0.004, "cells": 6}, "formation_energy_ev_per_atom": {"mean": -3.146, "standard_error": 0.006, "cells": 6}, "reuss_lower_bound_on_youngs_modulus_gpa": 146.108, "neighbours": {"Al": {"N": {"number": 0.474, "median_distance_angstrom": 1.872}, "O": {"number": 4.0, "median_distance_angstrom": 1.807}}, "Hf": {"N": {"number": 0.458, "median_distance_angstrom": 2.105}, "O": {"number": 5.708, "median_distance_angstrom": 2.108}}, "N": {"Al": {"number": 3.033, "median_distance_angstrom": 1.872}, "Hf": {"number": 0.733, "median_distance_angstrom": 2.105}}, "O": {"Al": {"number": 2.265, "median_distance_angstrom": 1.807}, "Hf": {"number": 0.808, "median_distance_angstrom": 2.108}}}, "spectrum": {"note": "Near and below the gap it includes the defect states that so fast a quench leaves.", "photon_energy_ev": [4.0, 4.5, 5.0, 5.5, 6.0, 6.5, 7.0, 7.5, 8.0], "epsilon_2": [0.0, 0.0, 0.029, 0.092, 0.332, 0.708, 1.027, 1.775, 2.293]}, "notes_on_the_results": {"remarks": ["HSE06's highest filled and lowest empty levels at Γ, which may be a defect's, lie 4.68, 4.59, 4.59, 4.82 eV apart in the cells. It puts the six levels on each side of the gap 1.06 eV further apart, on average, than r²SCAN does.", "Tauc's line is fitted to the cells' mean r²SCAN spectrum of independent electrons, raised by that much, where α is 30,000 to 200,000 cm⁻¹. α first reaches 10,000 cm⁻¹ at 5.50 eV and 100,000 cm⁻¹ at 6.45 eV.", "The cells' own indices are 1.858, 1.802, 1.828, 1.827, and those cells' mean density is 4.830 g/cm³."]}, "run_times": ["melt and quench on the learned potential PET-MAD-S 1.6 (with VASP's single points, to correct its pressure), 6 runs (99 to 104 atoms): 5,919 to 6,550 s each on 4 vCPUs (AMD EPYC).", "r²SCAN+rVV10 relaxation in VASP, 6 runs (99 to 104 atoms): 188 to 451 s each on 16 vCPUs (AMD EPYC, Intel Xeon).", "r²SCAN response to a field in VASP, 4 runs (99 to 104 atoms): 1,017 to 1,227 s each on 16 vCPUs (AMD EPYC).", "r²SCAN+rVV10 force constants in VASP, 4 runs (99 to 104 atoms): 610 to 734 s each on 16 vCPUs (AMD EPYC, Intel Xeon).", "r²SCAN+rVV10 elastic constants in VASP, 6 runs (99 to 104 atoms): 638 to 1,518 s each on 16 vCPUs (AMD EPYC, Intel Xeon).", "HSE06 levels in VASP, 4 runs (99 to 104 atoms): 127 to 190 s each on 16 vCPUs (AMD EPYC, Intel Xeon).", "r²SCAN optical spectrum in VASP, 4 runs (99 to 104 atoms): 456 to 903 s each on 16 vCPUs (AMD EPYC, Intel Xeon)."]}